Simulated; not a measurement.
{"formula": "RbBa2OsO5", "space_group": "Immm", "property": "band gap", "method": {"name": "HSE06, without phonons or spin–orbit coupling", "program": "dft", "known_error": "In our one test on a magnet of a 4d or 5d metal HSE06's gap was about 2 eV wider than the measured one, and in 44 magnetic insulators of 3d metals it missed by 0.7 eV on average."}, "notes": ["Whether the gap is direct is judged in the zone of the magnetic cell, which is twice as large as the crystal's primitive cell and folds its bands.", "Excitations within a partly filled d shell can absorb light far below this gap.", "Spin–orbit coupling, which is left out, may change this gap.", "The remaining notes are on the crystal's structure and ground state.", "The magnetic orders were compared without spin–orbit coupling, which is strong on Os, and can change which is lowest.", "r²SCAN can choose the wrong magnetic order, or give one to a crystal that really has none."], "values": {"band_gap_eV": 2.59, "gap_type": "direct", "least_direct_gap_eV": 2.59, "band_gap_with_spin_orbit_eV": null}, "structure": {"cell": {"a": 3.946, "b": 6.488, "c": 12.027}, "sites": [["Rb", "2a", 0, 0, 0], ["Ba", "4j", 0.5, 0, 0.2753], ["Os", "2c", 0.5, 0.5, 0], ["O", "2d", 0.5, 0, 0.5], ["O", "8l", 0, 0.2095, 0.3791]], "relaxed_in": "r²SCAN", "starting_structure": "a calculated one from the Alexandria database"}, "ground_state": {"method": "r²SCAN", "program": "dft", "energy_above_hull_meV_per_atom": 14, "band_gap_eV": 1.33, "band_gap_with_spin_orbit_eV": 1.16, "magnetic_order": "antiferromagnetic"}, "notes_on_the_results": {"notes": ["HSE06 with spin–orbit coupling isn't set up here for magnets. The change that the coupling makes in r²SCAN would leave a gap of 2.42 eV, but what it does to this partly filled shell there needn't hold in HSE06."]}, "run_times": {"this_property": ["HSE06 single point with band energies (18 atoms, 3×3×3 k-mesh, bands at 5 k-points, spin-polarised): 51 s on 16 vCPUs (Intel Xeon)."]}}